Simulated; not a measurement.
{"formula": "Ge3Sb4O12", "space_group": "I-43d", "property": "pair of antisites", "of": {"defect": "Ge and Sb on each other's sites", "charge": 0}, "method": {"name": "r²SCAN supercell, relaxed in a fixed cell", "program": "dft", "known_error": "It wasn't checked against measurement; in our tests larger cells changed it by up to 0.52 eV, and may change it by more where the two atoms aren't neighbours or leave their sites."}, "notes": ["Two nearby atoms of unlike elements, from among Ge and Sb, were exchanged in a supercell of 76 atoms that repeats every 10.6 Å, and all atoms were relaxed in the fixed cell.", "Only the neutral defect was calculated, though in a crystal with a gap a charged one may cost less.", "The values leave out spin–orbit coupling.", "The remaining notes are on the crystal's structure and ground state.", "The gap in r²SCAN is typically 20 to 30% too narrow, by our tests."], "structure": {"cell": {"a": 10.553}, "sites": [["Ge", "12a", 0.375, 0, 0.25], ["Sb", "16c", 0.0979, 0.0979, 0.0979], ["O", "48e", 0.0337, 0.1189, 0.6786]], "relaxed_in": "r²SCAN", "starting_structure": "a calculated one from the Materials Project"}, "values": {"energy_to_exchange_two_nearby_atoms_eV": 2.82}, "ground_state": {"method": "r²SCAN", "program": "dft", "energy_above_hull_meV_per_atom": 8, "magnetic_order": "none"}, "notes_on_the_results": {"notes": ["The cheapest pair is Ge–Sb (3.49 Å), whose exchange takes 2.82 eV.", "The mean distance to the atoms that were nearest to each site goes from 1.75 to 1.87 Å with Sb on Ge's site (4 O) and from 2.01 to 1.96 Å with Ge on Sb's site (3 O).", "The crystal's gap in r²SCAN is 4.01 eV, and the swap leaves 2.0 electrons in it, about 0.7 eV above the valence band, and 2.0 empty states in it, about 2.9 eV above the valence band.", "A learned potential (PET-OMat) gave DFT its first guesses, and found no other low minimum by pushing the atoms around this pair, leaving aside any in which it goes back. Also relaxed: Ge–Sb (3.82 Å), 0.14 eV higher."]}, "run_times": {"this_property": ["The learned potential PET-OMat, relaxations of a supercell with an antisite pair (76 atoms, 2 defect positions): 66 s on 16 vCPUs (Intel Xeon).", "r²SCAN relaxation in a fixed cell, 3 runs (76 atoms, 4 k-points, 6 steps): 23 to 30 s each on 16 vCPUs (AMD EPYC), summing to 81 s.", "r²SCAN single point, 6 runs (76 atoms): from 23 s (4 k-points, spin-polarised) to 68 s (3×3×3 k-mesh) on 16 vCPUs (AMD EPYC), summing to 4.0 min.", "r²SCAN single point, 2 runs (38 atoms): 11 s (2×2×2 k-mesh) and 25 s (54 k-points) on 4 vCPUs (AMD EPYC).", "Together these used 1.8 vCPU-hours.", "Its runs, timed or not, include those on the perfect crystal."]}}